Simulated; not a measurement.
{"material": "amorphous Si₀.₉Mg₀.₁O₁.₉ on InSb", "family": "amorphous insulators on silicon, germanium and other cubic channels", "design": {"channel": "InSb", "host": "Si", "guest": "Mg", "share": 0.1, "nitrogen": 0}, "what": "one periodic stack of amorphous Si₀.₉Mg₀.₁O₁.₉ and InSb(001), with two interfaces", "formula": "In48Mg7O145Sb40Si63", "method": "A stack is periodic, with two abrupt interfaces on InSb(001), and has no native oxide, interlayer, hydrogen or fixed charge. Both of the channel's faces end in In. The insulator has just enough extra anions to take the electrons of the faces' cut bonds. The insulator was melted and quenched between the faces by the learned potential PET-MAD, with every mass set to 25 u, under restraints that keep the channel whole, its back bonds free of anions, the anions apart and the film unpolarised. Then r²SCAN relaxed it for up to about eight steps at one k-point, with the channel's inner planes held, and lined up the two sides by the potentials at their atoms. The insulator's edges are medians over 6 cells of the glass alone, which PET-MAD quenched and r²SCAN relaxed. They are from PBE0 with 1/ε∞ of exact exchange, in one snapshot of PET-MAD's zero-point and 300 K vibrations. The channel's edges are HSE06's at r²SCAN's lattice, with the valence edge raised as spin–orbit coupling raises r²SCAN's. The code is our DFT code, but for the channel's lattice and spin–orbit shift and the glass's ε∞, which are VASP's.", "check_against_measurements": {"summary": "This method failed its check, against internal photoemission from one group on 12 channels and photoemission from seven groups on silicon. Between channels, a change in the insulator's conduction edge over the channel's valence edge was 0.68 eV off (root mean square), where 0.5 was allowed and predicting no change gives 0.70. A change of insulator was 0.69 eV off for electrons, against 0.64, and 0.87 for holes, against 0.92. Without silica, both were about twice as far off as predicting no change. Against internal photoemission, the conduction edges of insulators other than silica lay 0.5 eV too low on silicon, on average, and 0.5 eV too high on germanium. Barriers for holes were 0.7 eV too high on average, and Al₂O₃'s and HfO₂'s on silicon 0.9 to 2.3 eV too high. Nine of the alloy channels weren't compared, SiGe among them. The channel's gap, which the barrier for electrons subtracts, is unchecked, as are the density, the permittivity and the bonds.", "properties": {}}, "caveats": ["The potential feels no long-range field, and it sets where the ions near the interface end up, and so the interface's dipole. Melting eight pairs again in r²SCAN moved their mean barriers by up to 0.7 eV, and the standard errors leave that out.", "A stack has a gap if r²SCAN gives it over 0.3 eV at its one k-point. The others are averaged in, and the mean is unsound if they are the majority.", "By our own rule, a cell is partly crystallised if its cations' strongest Bragg peak is over half a perfect crystal's. Glassy ones have 0.15 to 0.4 of it, and some lie between.", "The hybrid's gaps of these glasses can miss those of real films by about 2 eV either way. Silica's is 9.9 eV against a measured 8.9 (Afanas'ev and Stesmans, 2000)."], "caution": "Some of these results are doubtful; see the notes after them.", "this_stack": {"electron_barrier_ev": 4.085, "hole_barrier_ev": 4.767, "r2scan_gap_at_one_k_point_ev": 0.989}, "mean_of_all_stacks": {"electron_barrier_ev": 4.613, "hole_barrier_ev": 4.239, "percent_with_a_gap": 90.0}, "partly_crystallised": false, "strongest_bragg_peak_of_the_cations": 0.139, "mean_atom_of_the_channel_faces": {"bonds_to_insulator_anions": 2.312, "bonds_to_insulator_cations": 0.188, "bonds_along_the_face": 0.0, "share_with_under_four_bonds": 0.125}, "largest_force_left_ev_angstrom": 0.197, "quench_ps": 13.8, "structure_from_learned_potential": {"lattice_angstrom": [[13.113, 0.0, 0.0], [0.0, 13.113, 0.0], [0.0, 0.0, 35.509]], "sites_fractional": [["In", 0.0424, 0.0101, 0.4567], ["In", 0.2313, 0.2539, 0.4637], ["In", 0.9932, 0.5238, 0.4528], ["In", 0.3077, 0.7462, 0.4734], ["In", 0.4658, 0.9859, 0.4436], ["In", 0.7521, 0.228, 0.4566], ["In", 0.5891, 0.4821, 0.4704], ["In", 0.702, 0.7289, 0.4594], ["Sb", 0.1278, 0.3894, 0.4145], ["Sb", 0.3582, 0.1423, 0.4097], ["Sb", 0.1573, 0.8632, 0.4185], ["Sb", 0.4047, 0.6107, 0.422], ["Sb", 0.648, 0.3673, 0.4089], ["Sb", 0.8918, 0.1156, 0.4132], ["Sb", 0.6218, 0.8747, 0.4085], ["Sb", 0.869, 0.6523, 0.4101], ["In", 0.0027, 0.2541, 0.3694], ["In", 0.2472, 0.9978, 0.3675], ["In", 0.0156, 0.7664, 0.3691], ["In", 0.2638, 0.5149, 0.371], ["In", 0.5015, 0.2526, 0.3676], ["In", 0.7576, 0.0052, 0.368], ["In", 0.4916, 0.7413, 0.3684], ["In", 0.7612, 0.5101, 0.3666], ["Sb", 0.125, 0.125, 0.3231], ["Sb", 0.375, 0.375, 0.3231], ["Sb", 0.125, 0.625, 0.3231], ["Sb", 0.375, 0.875, 0.3231], ["Sb", 0.625, 0.125, 0.3231], ["Sb", 0.875, 0.375, 0.3231], ["Sb", 0.625, 0.625, 0.3231], ["Sb", 0.875, 0.875, 0.3231], ["In", 0.0, 0.0, 0.277], ["In", 0.25, 0.25, 0.277], ["In", 0.0, 0.5, 0.277], ["In", 0.25, 0.75, 0.277], ["In", 0.5, 0.0, 0.277], ["In", 0.75, 0.25, 0.277], ["In", 0.5, 0.5, 0.277], ["In", 0.75, 0.75, 0.277], ["Sb", 0.125, 0.375, 0.2308], ["Sb", 0.375, 0.125, 0.2308], ["Sb", 0.125, 0.875, 0.2308], ["Sb", 0.375, 0.625, 0.2308], ["Sb", 0.625, 0.375, 0.2308], ["Sb", 0.875, 0.125, 0.2308], ["Sb", 0.625, 0.875, 0.2308], ["Sb", 0.875, 0.625, 0.2308], ["In", 0.0, 0.25, 0.1846], ["In", 0.25, 0.0, 0.1846], ["In", 0.0, 0.75, 0.1846], ["In", 0.25, 0.5, 0.1846], ["In", 0.5, 0.25, 0.1846], ["In", 0.75, 0.0, 0.1846], ["In", 0.5, 0.75, 0.1846], ["In", 0.75, 0.5, 0.1846], ["Sb", 0.125, 0.125, 0.1385], ["Sb", 0.375, 0.375, 0.1385], ["Sb", 0.125, 0.625, 0.1385], ["Sb", 0.375, 0.875, 0.1385], ["Sb", 0.625, 0.125, 0.1385], ["Sb", 0.875, 0.375, 0.1385], ["Sb", 0.625, 0.625, 0.1385], ["Sb", 0.875, 0.875, 0.1385], ["In", 0.9837, 0.0143, 0.0931], ["In", 0.2479, 0.2526, 0.0923], ["In", 0.9935, 0.5033, 0.0933], ["In", 0.25, 0.7514, 0.0931], ["In", 0.4901, 0.0129, 0.0919], ["In", 0.7473, 0.254, 0.0903], ["In", 0.4995, 0.5033, 0.0897], ["In", 0.7534, 0.7456, 0.0921], ["Sb", 0.118, 0.3784, 0.0486], ["Sb", 0.359, 0.1261, 0.0426], ["Sb", 0.1246, 0.891, 0.0539], ["Sb", 0.3673, 0.6354, 0.0414], ["Sb", 0.6378, 0.3932, 0.0422], ["Sb", 0.8559, 0.1189, 0.0416], ["Sb", 0.6187, 0.8774, 0.0525], ["Sb", 0.8736, 0.6222, 0.0464], ["In", 0.9926, 0.2488, 0.0039], ["In", 0.2446, 0.9659, 0.994], ["In", 0.0246, 0.7486, 0.0097], ["In", 0.2022, 0.5381, 0.004], ["In", 0.4801, 0.2808, 0.0088], ["In", 0.7143, 0.9852, 0.9949], ["In", 0.4795, 0.7904, 0.0021], ["In", 0.748, 0.5327, 0.9869], ["O", 0.6517, 0.1218, 0.6163], ["O", 0.482, 0.7228, 0.8106], ["O", 0.7982, 0.9545, 0.6379], ["Si", 0.4145, 0.3075, 0.5932], ["O", 0.2778, 0.5885, 0.7924], ["Mg", 0.6804, 0.9554, 0.6116], ["O", 0.086, 0.6211, 0.9811], ["Si", 0.9812, 0.7065, 0.667], ["O", 0.9624, 0.4851, 0.8592], ["O", 0.8659, 0.007, 0.7717], ["O", 0.8734, 0.8831, 0.5581], ["Si", 0.9005, 0.9226, 0.6576], ["O", 0.6476, 0.5181, 0.8064], ["O", 0.5832, 0.2803, 0.742], ["O", 0.3254, 0.0582, 0.877], ["O", 0.4491, 0.223, 0.8846], ["Si", 0.2535, 0.8092, 0.6148], ["Si", 0.0311, 0.4196, 0.7638], ["O", 0.0574, 0.119, 0.8968], ["Si", 0.1412, 0.1382, 0.9303], ["O", 0.39, 0.8481, 0.7637], ["O", 0.4537, 0.6681, 0.7401], ["O", 0.4895, 0.3748, 0.5644], ["Si", 0.4757, 0.7622, 0.7683], ["Si", 0.6942, 0.4275, 0.6479], ["O", 0.1489, 0.1004, 0.6269], ["O", 0.6025, 0.4914, 0.6308], ["O", 0.627, 0.6499, 0.9104], ["O", 0.3525, 0.2223, 0.571], ["Si", 0.3596, 0.6306, 0.902], ["Mg", 0.8509, 0.5084, 0.7127], ["O", 0.7062, 0.9471, 0.7269], ["O", 0.051, 0.7996, 0.5509], ["O", 0.2888, 0.4082, 0.8238], ["O", 0.2892, 0.5664, 0.8719], ["O", 0.0955, 0.7499, 0.9107], ["Si", 0.1089, 0.2039, 0.7393], ["O", 0.5394, 0.6798, 0.5686], ["Si", 0.8776, 0.576, 0.858], ["O", 0.6864, 0.8252, 0.5686], ["O", 0.1035, 0.1453, 0.4785], ["Si", 0.2403, 0.3993, 0.64], ["O", 0.5583, 0.165, 0.6818], ["O", 0.8877, 0.6621, 0.6966], ["Si", 0.8559, 0.8425, 0.9413], ["Si", 0.5609, 0.452, 0.8303], ["Si", 0.105, 0.8375, 0.8058], ["O", 0.1889, 0.2875, 0.6383], ["O", 0.334, 0.3881, 0.8982], ["O", 0.568, 0.1121, 0.8431], ["O", 0.8371, 0.8077, 0.7512], ["Si", 0.1583, 0.6066, 0.7804], ["O", 0.7313, 0.5706, 0.4829], ["Si", 0.9819, 0.0348, 0.7858], ["Si", 0.3665, 0.4362, 0.9396], ["O", 0.3672, 0.8368, 0.6334], ["O", 0.0961, 0.5032, 0.7897], ["O", 0.7751, 0.5507, 0.8798], ["O", 0.3893, 0.68, 0.5168], ["Si", 0.7826, 0.2684, 0.8733], ["O", 0.4356, 0.3614, 0.9632], ["O", 0.7899, 0.3135, 0.8304], ["O", 0.8588, 0.1688, 0.8763], ["O", 0.1881, 0.8272, 0.9708], ["Si", 0.8193, 0.5978, 0.5143], ["Si", 0.2058, 0.7902, 0.9287], ["Mg", 0.57, 0.9799, 0.8634], ["Si", 0.3113, 0.1448, 0.5388], ["Si", 0.6629, 0.0114, 0.5095], ["O", 0.925, 0.8018, 0.648], ["O", 0.3803, 0.8994, 0.4866], ["O", 0.4046, 0.1119, 0.9442], ["O", 0.1, 0.2275, 0.9586], ["O", 0.0976, 0.3209, 0.7515], ["O", 0.803, 0.7265, 0.5157], ["O", 0.5362, 0.8808, 0.6862], ["Si", 0.0018, 0.7846, 0.8827], ["O", 0.4294, 0.5208, 0.6932], ["O", 0.5864, 0.0318, 0.9633], ["O", 0.842, 0.592, 0.8143], ["Si", 0.7942, 0.4438, 0.5755], ["O", 0.7032, 0.7617, 0.6998], ["O", 0.5913, 0.8383, 0.8576], ["O", 0.2489, 0.7952, 0.5691], ["Si", 0.0957, 0.9923, 0.6184], ["Si", 0.9943, 0.9081, 0.5466], ["O", 0.0941, 0.1904, 0.6938], ["O", 0.2443, 0.2057, 0.913], ["O", 0.9845, 0.0845, 0.8281], ["Si", 0.3689, 0.4203, 0.7079], ["Si", 0.2766, 0.8911, 0.7602], ["O", 0.5386, 0.9969, 0.5031], ["Si", 0.3066, 0.1142, 0.7258], ["O", 0.8386, 0.2792, 0.4997], ["Si", 0.4717, 0.0059, 0.9519], ["O", 0.7619, 0.6158, 0.7486], ["O", 0.0839, 0.7421, 0.688], ["O", 0.4911, 0.2481, 0.6207], ["O", 0.0211, 0.6238, 0.6359], ["O", 0.883, 0.3289, 0.9748], ["O", 0.5517, 0.3272, 0.8311], ["O", 0.458, 0.4986, 0.8114], ["O", 0.5483, 0.7983, 0.9515], ["O", 0.6775, 0.6729, 0.9833], ["Si", 0.8826, 0.2593, 0.5406], ["O", 0.6781, 0.4704, 0.9401], ["O", 0.3475, 0.4312, 0.7526], ["Si", 0.5921, 0.3333, 0.5414], ["O", 0.6737, 0.3022, 0.6457], ["Si", 0.4783, 0.8153, 0.6528], ["O", 0.6952, 0.1, 0.4829], ["Si", 0.5007, 0.2284, 0.7167], ["O", 0.9417, 0.6732, 0.8767], ["Si", 0.2683, 0.4459, 0.8659], ["Si", 0.5577, 0.2248, 0.8591], ["O", 0.2271, 0.1809, 0.75], ["Si", 0.6484, 0.7298, 0.9443], ["O", 0.3411, 0.184, 0.4975], ["O", 0.9314, 0.5649, 0.5024], ["O", 0.9879, 0.9533, 0.5054], ["O", 0.885, 0.5163, 0.9471], ["Si", 0.4347, 0.9472, 0.5239], ["O", 0.0478, 0.9849, 0.5763], ["O", 0.1296, 0.6276, 0.57], ["O", 0.9222, 0.8616, 0.9021], ["O", 0.6792, 0.0315, 0.5558], ["O", 0.1554, 0.6174, 0.7354], ["O", 0.4231, 0.1447, 0.7348], ["Si", 0.1872, 0.7151, 0.711], ["O", 0.4367, 0.7046, 0.8808], ["O", 0.3439, 0.3913, 0.6138], ["O", 0.2812, 0.1345, 0.6811], ["Si", 0.1333, 0.6088, 0.6151], ["O", 0.5923, 0.34, 0.497], ["Si", 0.9788, 0.1592, 0.8644], ["O", 0.9533, 0.3705, 0.7949], ["O", 0.0157, 0.2779, 0.8566], ["Si", 0.3551, 0.9394, 0.8839], ["O", 0.8162, 0.25, 0.7566], ["Mg", 0.167, 0.3448, 0.9324], ["O", 0.1732, 0.4945, 0.6241], ["O", 0.4135, 0.5486, 0.9305], ["O", 0.8426, 0.9448, 0.9655], ["O", 0.4288, 0.3174, 0.6974], ["O", 0.7274, 0.9049, 0.5038], ["O", 0.8969, 0.9402, 0.7029], ["O", 0.2508, 0.4466, 0.958], ["O", 0.369, 0.0327, 0.5451], ["Si", 0.5063, 0.6591, 0.5213], ["O", 0.4793, 0.6982, 0.666], ["O", 0.036, 0.9217, 0.7834], ["O", 0.7967, 0.5574, 0.5567], ["O", 0.5627, 0.8391, 0.6189], ["Si", 0.5915, 0.2119, 0.6424], ["Si", 0.3599, 0.1551, 0.9038], ["Si", 0.8394, 0.329, 0.7886], ["Si", 0.3458, 0.4834, 0.7936], ["Si", 0.4123, 0.6406, 0.6985], ["O", 0.9234, 0.7534, 0.9622], ["O", 0.83, 0.3523, 0.9021], ["Si", 0.1041, 0.1998, 0.5212], ["O", 0.1502, 0.3099, 0.5107], ["O", 0.9785, 0.4716, 0.729], ["O", 0.1764, 0.0375, 0.95], ["O", 0.2641, 0.4217, 0.6838], ["Mg", 0.9831, 0.6269, 0.9418], ["O", 0.297, 0.6824, 0.6933], ["O", 0.5795, 0.7309, 0.4966], ["O", 0.5388, 0.5398, 0.5222], ["Si", 0.6654, 0.5354, 0.9023], ["O", 0.8057, 0.188, 0.5673], ["O", 0.1885, 0.1325, 0.545], ["O", 0.5827, 0.4849, 0.8734], ["O", 0.7949, 0.4488, 0.6205], ["O", 0.4016, 0.8814, 0.8478], ["O", 0.1788, 0.9018, 0.6261], ["Si", 0.178, 0.1786, 0.6603], ["O", 0.993, 0.2043, 0.5415], ["Si", 0.7982, 0.7165, 0.7243], ["O", 0.7441, 0.8006, 0.93], ["Si", 0.7547, 0.5438, 0.7872], ["O", 0.2108, 0.6992, 0.6298], ["Mg", 0.5592, 0.517, 0.5808], ["O", 0.6074, 0.2158, 0.5534], ["O", 0.2193, 0.8854, 0.8011], ["O", 0.2074, 0.8186, 0.7338], ["O", 0.5818, 0.8146, 0.7554], ["O", 0.485, 0.8691, 0.5538], ["Si", 0.0284, 0.3905, 0.8737], ["O", 0.6797, 0.4046, 0.5614], ["O", 0.0145, 0.3869, 0.9202], ["O", 0.0016, 0.985, 0.6467], ["O", 0.1511, 0.4142, 0.8764], ["O", 0.1779, 0.7175, 0.503], ["O", 0.7845, 0.4345, 0.7681], ["Si", 0.6927, 0.1473, 0.5732], ["Si", 0.1548, 0.7332, 0.5466], ["O", 0.4631, 0.9544, 0.909], ["Mg", 0.7133, 0.3244, 0.7286], ["O", 0.1106, 0.7141, 0.7966], ["O", 0.6644, 0.2465, 0.8834], ["Si", 0.4857, 0.7841, 0.8504], ["Si", 0.6291, 0.8543, 0.7164], ["O", 0.8845, 0.3705, 0.5614], ["O", 0.2856, 0.9979, 0.7387], ["O", 0.262, 0.8764, 0.9023], ["O", 0.4037, 0.9346, 0.9808], ["O", 0.7349, 0.4397, 0.6908], ["Si", 0.8262, 0.9305, 0.7393], ["O", 0.2815, 0.6928, 0.9285], ["Si", 0.7785, 0.834, 0.5371], ["Si", 0.5658, 0.7984, 0.5753], ["O", 0.036, 0.119, 0.7592], ["O", 0.0538, 0.8376, 0.8472], ["Si", 0.8946, 0.3955, 0.9378]]}, "structure_after_r2scan": {"lattice_angstrom": [[13.113, 0.0, 0.0], [0.0, 13.113, 0.0], [0.0, 0.0, 35.509]], "sites_fractional": [["In", 0.0333, 0.0005, 0.4591], ["In", 0.2304, 0.2378, 0.4671], ["In", 0.9949, 0.5171, 0.4546], ["In", 0.3099, 0.7306, 0.4755], ["In", 0.4648, 0.9782, 0.4462], ["In", 0.7492, 0.2184, 0.4635], ["In", 0.6044, 0.4617, 0.4757], ["In", 0.7048, 0.7149, 0.4619], ["Sb", 0.1289, 0.3807, 0.4181], ["Sb", 0.3578, 0.1344, 0.4114], ["Sb", 0.1544, 0.8587, 0.4205], ["Sb", 0.4005, 0.6066, 0.4197], ["Sb", 0.65, 0.3571, 0.4111], ["Sb", 0.8876, 0.1129, 0.416], ["Sb", 0.6222, 0.8674, 0.4123], ["Sb", 0.8696, 0.6462, 0.412], ["In", 0.0006, 0.2513, 0.3707], ["In", 0.2428, 0.993, 0.3681], ["In", 0.0143, 0.7657, 0.3696], ["In", 0.257, 0.5089, 0.3711], ["In", 0.4984, 0.2489, 0.3685], ["In", 0.7541, 0.0015, 0.3694], ["In", 0.4914, 0.7419, 0.3685], ["In", 0.7575, 0.5057, 0.3677], ["Sb", 0.125, 0.125, 0.3231], ["Sb", 0.375, 0.375, 0.3231], ["Sb", 0.125, 0.625, 0.3231], ["Sb", 0.375, 0.875, 0.3231], ["Sb", 0.625, 0.125, 0.3231], ["Sb", 0.875, 0.375, 0.3231], ["Sb", 0.625, 0.625, 0.3231], ["Sb", 0.875, 0.875, 0.3231], ["In", 0.0, 0.0, 0.277], ["In", 0.25, 0.25, 0.277], ["In", 0.0, 0.5, 0.277], ["In", 0.25, 0.75, 0.277], ["In", 0.5, 0.0, 0.277], ["In", 0.75, 0.25, 0.277], ["In", 0.5, 0.5, 0.277], ["In", 0.75, 0.75, 0.277], ["Sb", 0.125, 0.375, 0.2308], ["Sb", 0.375, 0.125, 0.2308], ["Sb", 0.125, 0.875, 0.2308], ["Sb", 0.375, 0.625, 0.2308], ["Sb", 0.625, 0.375, 0.2308], ["Sb", 0.875, 0.125, 0.2308], ["Sb", 0.625, 0.875, 0.2308], ["Sb", 0.875, 0.625, 0.2308], ["In", 0.0, 0.25, 0.1846], ["In", 0.25, 0.0, 0.1846], ["In", 0.0, 0.75, 0.1846], ["In", 0.25, 0.5, 0.1846], ["In", 0.5, 0.25, 0.1846], ["In", 0.75, 0.0, 0.1846], ["In", 0.5, 0.75, 0.1846], ["In", 0.75, 0.5, 0.1846], ["Sb", 0.125, 0.125, 0.1385], ["Sb", 0.375, 0.375, 0.1385], ["Sb", 0.125, 0.625, 0.1385], ["Sb", 0.375, 0.875, 0.1385], ["Sb", 0.625, 0.125, 0.1385], ["Sb", 0.875, 0.375, 0.1385], ["Sb", 0.625, 0.625, 0.1385], ["Sb", 0.875, 0.875, 0.1385], ["In", 0.985, 0.012, 0.0937], ["In", 0.2518, 0.2489, 0.0923], ["In", 0.9934, 0.5029, 0.0931], ["In", 0.255, 0.7458, 0.0938], ["In", 0.4912, 0.011, 0.0924], ["In", 0.75, 0.2508, 0.0907], ["In", 0.5022, 0.4991, 0.09], ["In", 0.7571, 0.7419, 0.0923], ["Sb", 0.1162, 0.3707, 0.0494], ["Sb", 0.3587, 0.1184, 0.0421], ["Sb", 0.1275, 0.8866, 0.0562], ["Sb", 0.3698, 0.6276, 0.0412], ["Sb", 0.6395, 0.3868, 0.0425], ["Sb", 0.8522, 0.1089, 0.0419], ["Sb", 0.6193, 0.8727, 0.0535], ["Sb", 0.8791, 0.6243, 0.0448], ["In", 0.9909, 0.2384, 0.0061], ["In", 0.2443, 0.9547, 0.9955], ["In", 0.0399, 0.7476, 0.0074], ["In", 0.2054, 0.5254, 0.0051], ["In", 0.4856, 0.2681, 0.0097], ["In", 0.7114, 0.9769, 0.9943], ["In", 0.4859, 0.779, 0.0028], ["In", 0.7469, 0.5229, 0.9897], ["O", 0.6517, 0.099, 0.6211], ["O", 0.4722, 0.7065, 0.8118], ["O", 0.7919, 0.9316, 0.6421], ["Si", 0.4155, 0.2853, 0.5959], ["O", 0.2736, 0.572, 0.7953], ["Mg", 0.6771, 0.9322, 0.6139], ["O", 0.089, 0.6092, 0.9827], ["Si", 0.9771, 0.6842, 0.6685], ["O", 0.9587, 0.4697, 0.8624], ["O", 0.8615, 0.9854, 0.7737], ["O", 0.8724, 0.8662, 0.5621], ["Si", 0.8969, 0.9009, 0.6599], ["O", 0.6416, 0.4993, 0.8075], ["O", 0.5776, 0.2601, 0.7483], ["O", 0.3184, 0.0417, 0.878], ["O", 0.4437, 0.2058, 0.8861], ["Si", 0.2494, 0.7931, 0.6169], ["Si", 0.0266, 0.4021, 0.7665], ["O", 0.0518, 0.1018, 0.8986], ["Si", 0.1365, 0.1219, 0.9317], ["O", 0.3891, 0.8326, 0.7625], ["O", 0.4475, 0.6485, 0.7418], ["O", 0.4945, 0.3523, 0.5684], ["Si", 0.471, 0.7437, 0.7692], ["Si", 0.6896, 0.408, 0.6506], ["O", 0.1412, 0.0838, 0.6299], ["O", 0.5979, 0.4739, 0.6347], ["O", 0.6197, 0.6353, 0.9124], ["O", 0.3532, 0.2039, 0.5723], ["Si", 0.3535, 0.614, 0.904], ["Mg", 0.8452, 0.485, 0.7137], ["O", 0.7039, 0.925, 0.7289], ["O", 0.0491, 0.782, 0.5526], ["O", 0.2819, 0.3917, 0.8257], ["O", 0.2811, 0.5495, 0.8746], ["O", 0.0928, 0.731, 0.9116], ["Si", 0.1043, 0.1865, 0.7419], ["O", 0.5385, 0.6582, 0.5709], ["Si", 0.8739, 0.5606, 0.8595], ["O", 0.6863, 0.804, 0.5722], ["O", 0.1005, 0.1305, 0.4827], ["Si", 0.2393, 0.3807, 0.6418], ["O", 0.5631, 0.1525, 0.6863], ["O", 0.8826, 0.6397, 0.6977], ["Si", 0.8568, 0.8287, 0.941], ["Si", 0.5568, 0.4348, 0.8329], ["Si", 0.1042, 0.8209, 0.8064], ["O", 0.1822, 0.2718, 0.6399], ["O", 0.3325, 0.3713, 0.8993], ["O", 0.5642, 0.0953, 0.8452], ["O", 0.8336, 0.7849, 0.7529], ["Si", 0.1552, 0.5889, 0.782], ["O", 0.7386, 0.5509, 0.4874], ["Si", 0.9764, 0.0177, 0.7879], ["Si", 0.3642, 0.4201, 0.9406], ["O", 0.3632, 0.8184, 0.6362], ["O", 0.0914, 0.4868, 0.7918], ["O", 0.7724, 0.5386, 0.8824], ["O", 0.3905, 0.6609, 0.5187], ["Si", 0.7772, 0.2523, 0.8767], ["O", 0.4338, 0.3474, 0.9646], ["O", 0.7865, 0.2992, 0.8342], ["O", 0.8535, 0.1526, 0.8797], ["O", 0.1795, 0.8139, 0.9717], ["Si", 0.8258, 0.5814, 0.5182], ["Si", 0.2014, 0.7733, 0.9301], ["Mg", 0.564, 0.9615, 0.8643], ["Si", 0.3117, 0.1226, 0.5413], ["Si", 0.6646, 0.9942, 0.5137], ["O", 0.9228, 0.7808, 0.6499], ["O", 0.3828, 0.8842, 0.489], ["O", 0.3969, 0.0953, 0.9452], ["O", 0.0959, 0.2104, 0.9605], ["O", 0.0937, 0.303, 0.755], ["O", 0.8061, 0.7091, 0.5197], ["O", 0.533, 0.8604, 0.6884], ["Si", 0.0011, 0.7683, 0.8831], ["O", 0.4272, 0.5011, 0.6949], ["O", 0.5811, 0.0223, 0.9637], ["O", 0.8375, 0.5708, 0.8157], ["Si", 0.798, 0.4284, 0.5805], ["O", 0.6996, 0.7398, 0.7012], ["O", 0.5846, 0.8195, 0.8587], ["O", 0.2465, 0.7786, 0.5714], ["Si", 0.0912, 0.9749, 0.6202], ["Si", 0.9919, 0.8904, 0.5484], ["O", 0.0896, 0.1757, 0.6963], ["O", 0.2386, 0.19, 0.9143], ["O", 0.9766, 0.0681, 0.8301], ["Si", 0.3665, 0.402, 0.7104], ["Si", 0.2744, 0.8728, 0.7593], ["O", 0.5402, 0.9834, 0.5075], ["Si", 0.302, 0.0973, 0.727], ["O", 0.8379, 0.2623, 0.5074], ["Si", 0.4674, 0.9918, 0.9527], ["O", 0.7575, 0.5936, 0.7498], ["O", 0.0774, 0.7183, 0.6912], ["O", 0.4859, 0.2216, 0.6245], ["O", 0.0186, 0.6026, 0.6373], ["O", 0.8787, 0.3175, 0.9781], ["O", 0.5481, 0.3104, 0.8337], ["O", 0.4522, 0.4814, 0.8152], ["O", 0.5561, 0.7943, 0.9523], ["O", 0.6744, 0.6628, 0.9848], ["Si", 0.8858, 0.2402, 0.5475], ["O", 0.6766, 0.4591, 0.9427], ["O", 0.3442, 0.4159, 0.755], ["Si", 0.5998, 0.3133, 0.5464], ["O", 0.6708, 0.2841, 0.6433], ["Si", 0.4748, 0.7956, 0.6548], ["O", 0.7016, 0.0834, 0.4883], ["Si", 0.4988, 0.2106, 0.7208], ["O", 0.9383, 0.66, 0.8756], ["Si", 0.263, 0.4285, 0.8681], ["Si", 0.5531, 0.2076, 0.8614], ["O", 0.2223, 0.1613, 0.7523], ["Si", 0.6498, 0.7173, 0.9448], ["O", 0.3395, 0.1578, 0.4994], ["O", 0.9387, 0.5522, 0.506], ["O", 0.9817, 0.9348, 0.5073], ["O", 0.8834, 0.503, 0.9494], ["Si", 0.4367, 0.9296, 0.5266], ["O", 0.047, 0.9671, 0.5778], ["O", 0.1294, 0.6103, 0.5715], ["O", 0.9238, 0.8485, 0.902], ["O", 0.6817, 0.0112, 0.5603], ["O", 0.1569, 0.5956, 0.737], ["O", 0.4186, 0.1257, 0.7365], ["Si", 0.1846, 0.6933, 0.7119], ["O", 0.4279, 0.6898, 0.8823], ["O", 0.3444, 0.3691, 0.6168], ["O", 0.2766, 0.1226, 0.6827], ["Si", 0.1315, 0.5912, 0.6165], ["O", 0.6065, 0.3173, 0.5019], ["Si", 0.9726, 0.1426, 0.8667], ["O", 0.9491, 0.3544, 0.7979], ["O", 0.0092, 0.2614, 0.859], ["Si", 0.3498, 0.9236, 0.8852], ["O", 0.8132, 0.2281, 0.7615], ["Mg", 0.1622, 0.3285, 0.9353], ["O", 0.1762, 0.4788, 0.6262], ["O", 0.4106, 0.5329, 0.9316], ["O", 0.8356, 0.9319, 0.9637], ["O", 0.4289, 0.3002, 0.7012], ["O", 0.7257, 0.8857, 0.5077], ["O", 0.8966, 0.9171, 0.7053], ["O", 0.2487, 0.4313, 0.959], ["O", 0.3701, 0.0119, 0.5494], ["Si", 0.5069, 0.6375, 0.5233], ["O", 0.4769, 0.6784, 0.6678], ["O", 0.0337, 0.9062, 0.7854], ["O", 0.8051, 0.5397, 0.5607], ["O", 0.5593, 0.8178, 0.621], ["Si", 0.5906, 0.1918, 0.6451], ["Si", 0.3534, 0.1385, 0.9048], ["Si", 0.8358, 0.3107, 0.7923], ["Si", 0.3414, 0.4667, 0.7963], ["Si", 0.4091, 0.6207, 0.6998], ["O", 0.9279, 0.7446, 0.9631], ["O", 0.8231, 0.3361, 0.9057], ["Si", 0.1064, 0.182, 0.5256], ["O", 0.1568, 0.2908, 0.5161], ["O", 0.9728, 0.4526, 0.7316], ["O", 0.1733, 0.0208, 0.9508], ["O", 0.2622, 0.3998, 0.6861], ["Mg", 0.9824, 0.6122, 0.9452], ["O", 0.2937, 0.6603, 0.6938], ["O", 0.5838, 0.7077, 0.4996], ["O", 0.5383, 0.5176, 0.5249], ["Si", 0.6625, 0.522, 0.9047], ["O", 0.8117, 0.1654, 0.5742], ["O", 0.1895, 0.1107, 0.5485], ["O", 0.5822, 0.4683, 0.8756], ["O", 0.7924, 0.4382, 0.6256], ["O", 0.3959, 0.8663, 0.8488], ["O", 0.1762, 0.8866, 0.6287], ["Si", 0.1719, 0.1637, 0.6623], ["O", 0.9972, 0.1879, 0.5472], ["Si", 0.7944, 0.6943, 0.7257], ["O", 0.7508, 0.776, 0.9287], ["Si", 0.7496, 0.5234, 0.7888], ["O", 0.2041, 0.6843, 0.6321], ["Mg", 0.5595, 0.4983, 0.5839], ["O", 0.615, 0.1971, 0.5594], ["O", 0.2187, 0.8671, 0.8005], ["O", 0.2063, 0.7985, 0.7334], ["O", 0.58, 0.7914, 0.7571], ["O", 0.4862, 0.8484, 0.5557], ["Si", 0.0235, 0.3736, 0.8764], ["O", 0.6828, 0.3902, 0.5662], ["O", 0.0092, 0.3696, 0.9228], ["O", 0.9957, 0.9651, 0.6479], ["O", 0.1466, 0.3953, 0.8793], ["O", 0.1791, 0.7021, 0.5049], ["O", 0.7795, 0.4132, 0.7707], ["Si", 0.6981, 0.1256, 0.5788], ["Si", 0.1535, 0.7166, 0.5482], ["O", 0.4576, 0.9391, 0.9099], ["Mg", 0.7083, 0.3005, 0.7335], ["O", 0.1068, 0.6979, 0.7965], ["O", 0.659, 0.2293, 0.8863], ["Si", 0.4781, 0.7674, 0.8517], ["Si", 0.6266, 0.8327, 0.7181], ["O", 0.8867, 0.3498, 0.5696], ["O", 0.2803, 0.9795, 0.7377], ["O", 0.2585, 0.8588, 0.9038], ["O", 0.4017, 0.919, 0.9818], ["O", 0.7279, 0.412, 0.6942], ["Si", 0.8238, 0.9081, 0.7412], ["O", 0.2777, 0.6764, 0.9316], ["Si", 0.7788, 0.8156, 0.5406], ["Si", 0.5652, 0.7768, 0.5774], ["O", 0.0299, 0.1025, 0.7614], ["O", 0.0591, 0.8207, 0.8487], ["Si", 0.8898, 0.3817, 0.9405]]}, "definitions": "The barrier for holes is the channel's valence edge less the insulator's, and that for electrons is the insulator's conduction edge less the channel's. By our own rule, the glass's valence edge passes over one filled level for every 20 anions, which in oxides usually puts it 0.2 to 0.7 eV under the highest, and with nitrogen can put it further. Its conduction edge passes over up to as many empty levels that are spread over fewer than ten atoms.", "notes_on_the_results": {"caveats": ["The channel has next to no gap in this calculation, and any that the real one has would lower the barrier for electrons."]}, "run_times": ["r²SCAN and HSE06 on the channel's crystal in our DFT code (8 atoms): 59 s on 16 vCPUs (AMD EPYC).", "melt, quench and vibrations of the glass with PET-MAD, 6 runs (116 atoms): 1,085 to 1,237 s each on 4 vCPUs (Intel Xeon).", "r²SCAN relaxation of the glass in our DFT code, 6 runs (116 atoms): 180 to 485 s each on 16 vCPUs (AMD EPYC, Intel Xeon).", "levels of the glass in our DFT code, once with HSE06 and twice with dielectric-dependent PBE0, 6 runs (116 atoms): 208 to 313 s each on 16 vCPUs (AMD EPYC).", "melt and quench of the insulator on the channel with PET-MAD, 10 runs (303 atoms): 1,390 to 2,011 s each on 16 vCPUs (AMD EPYC).", "r²SCAN relaxation of the stack in our DFT code, 10 runs (303 atoms): 459 to 1,261 s each on 16 vCPUs (AMD EPYC, Intel Xeon)."]}